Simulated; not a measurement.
{"formula": "BaPr2CuO5", "space_group": "P4/mbm", "property": "electric field gradients and quadrupole couplings", "method": {"name": "r²SCAN+U (U = 3 eV on Cu)", "program": "our DFT code", "known_error": "In our tests on 74 crystals, none a known magnet or with a U, 83 quadrupole couplings lay typically 10% from the measured ones, but small ones can be far off, and in four salts with nearly degenerate d orbitals Fe's Mössbauer splittings were mostly 1.6 to 3 times too large."}, "notes": ["The gradients are for atoms at rest. Vzz is the tensor's principal value of largest size. A coupling is the size of eQVzz/h, for the isotope's tabulated quadrupole moment Q (Stone, IAEA, INDC(NDS)-0833, 2021). A site's number counts its element's sites in the structure's order.", "The gradients are those of the magnetic state, whose order, uneven filling of the orbitals or slight distortion can give a site a gradient or an asymmetry that the structure's symmetry forbids. Where it makes a site's atoms differ, the largest is given. An NQR line leaves out the hyperfine field of that order, which would split it.", "Any hyperfine field from the 4f moments of Pr is left out.", "The remaining notes are on the crystal's structure and ground state.", "Pr is calculated as trivalent, with its 4f electrons held in the core, so their moment and levels are left out. Its PAW file is pslibrary's, regenerated with an added f projector that was set by agreement with VASP.", "Pr's filled 4f level can really lie above the anions' bands, and narrow the gap greatly.", "In our tests on ten oxides and oxychlorides of divalent Cu, the gap in r²SCAN with a U missed measured ones by 0.4 eV on average, and was from 1.0 too narrow to 0.4 too wide.", "r²SCAN+U can choose the wrong magnetic order, or give one to a crystal that really has none."], "caution": "Some of these results are doubtful; see the notes after them.", "values": {"sites": {"Ba": {"Vzz_1e21_V_per_m2": -7.01, "asymmetry": 0.0, "isotope": "137Ba", "quadrupole_coupling_size_MHz": 40.0, "highest_NQR_line_MHz": 20.0}, "Pr": {"Vzz_1e21_V_per_m2": null}, "Cu": {"Vzz_1e21_V_per_m2": -1.19, "asymmetry": 1.0, "isotope": "63Cu", "quadrupole_coupling_size_MHz": 6.34, "highest_NQR_line_MHz": 3.66}, "O1": {"Vzz_1e21_V_per_m2": -0.28, "asymmetry": 0.0, "isotope": "17O", "quadrupole_coupling_size_MHz": 0.171, "highest_NQR_line_MHz": 0.051}, "O2": {"Vzz_1e21_V_per_m2": 3.8, "asymmetry": 0.33, "isotope": "17O", "quadrupole_coupling_size_MHz": 2.35, "highest_NQR_line_MHz": 0.691}}}, "structure": {"cell": {"a": 6.776, "c": 5.857}, "sites": [["Ba", "2a", 0, 0, 0], ["Pr", "4h", 0.1722, 0.6722, 0.5], ["Cu", "2d", 0, 0.5, 0], ["O", "2b", 0, 0, 0.5], ["O", "8k", 0.3612, 0.8612, 0.2398]], "relaxed_in": "r²SCAN+U (U = 3 eV on Cu)", "starting_structure": "a calculated one from the Materials Project"}, "ground_state": {"method": "r²SCAN+U", "program": "our DFT code", "energy_above_hull_meV_per_atom": 0, "magnetic_order_without_4f_moments": "ferromagnetic", "kind_of_order_is_decided_in_this_method": false}, "notes_on_the_results": {"notes": ["In 10²¹ V/m², Vzz comes out as +8.03 (asymmetry 0.30) at Pr. That isn't given as a value, since the 4f electrons are frozen as a round shell, which leaves out their own gradient.", "By Löwdin's projections, Cu's d orbitals hold 9.32 electrons, and dxy + dx²−y² − (dxz + dyz)/2 − dz² is −0.52, with z along the axis of Vzz. These counts move charge from anions to cations, so they compare only between sites with like neighbours, and to about 0.03 electron. A positive imbalance makes Vzz more positive, but uneven p orbitals, which aren't counted, often outweigh it.", "Where the asymmetry is near 1, Vzz's sign and axis say little.", "The remaining notes are on the crystal's structure and ground state.", "The magnetic order is undecided, since the lowest states are too close to rank with confidence.", "The gap depends on the order: in r²SCAN+U and on the same k-points, another state, with opposed spins and no net moment, has a gap that is 0.13 eV wider.", "The electrons with a U may settle in several states, and this is the lowest that a search found in this cell."]}, "run_times": {"this_property": ["Our DFT code, r²SCAN+U single point with electric field gradients (18 atoms, 192 k-points, spin-polarised): 24 s on 16 vCPUs (AMD EPYC).", "Our DFT code, r²SCAN+U single point (18 atoms, 192 k-points, spin-polarised): 32 s on 16 vCPUs (AMD EPYC).", "Together these used 15 vCPU-minutes."]}}